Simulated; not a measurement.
{"formula": "Cs2Pu2O7", "space_group": "C2/m", "property": "magnetic ground state among collinear orders", "method": {"name": "r²SCAN", "program": "dft", "known_error": "On compounds of Ce, Yb and the actinides in our tests, it told rightly whether a magnet has a net moment or is an antiferromagnet in 29 of 41, and gave moments to 30 of 43 that have no magnetic order."}, "notes": ["The moments are spins alone, and a site's is that within a sphere whose radius is about 0.4 of its atom's shortest bond.", "A label such as O2 counts that element's sites, in the structure's order.", "A partly filled 5f shell has several states in r²SCAN, and a calculation can end in one that is up to 0.1 eV per atom above the lowest, with another gap and another ranking of the magnetic orders.", "The moments on plutonium are the spins alone, without the orbital moment, which opposes the spin and is usually as large or larger. The real moments on plutonium, and their order, may be quite different, or they may vanish.", "r²SCAN puts the filled 5f levels of plutonium too high and the empty ones too low, so the real gap may be much wider than r²SCAN's, as it was by 1.5 to 2 eV in our tests of three dioxides."], "caution": "Some of these results are doubtful; see the notes after them.", "values": {"magnetic_order": "ferromagnetic", "kind_of_order_is_decided_in_this_method": false, "net_moment_μB_per_formula_unit": 4.0, "magnetisation_T": 0.22, "site_moments_μB": {"Pu": 1.74, "O2": -0.1, "O3": -0.1, "O4": -0.07}, "list_of_orders_from_another_structure_or_filling": [{"order": "spins opposed in half of the Pu–Pu pairs at 3.53 Å, all at 4.33 Å, all at 4.41 Å and all at 6.78 Å", "energy_meV_per_magnetic_atom": -70}, {"order": "spins opposed in half of the Pu–Pu pairs at 3.53 Å, all at 4.33 Å, all at 4.41 Å and none at 6.78 Å", "energy_meV_per_magnetic_atom": -70}, {"order": "spins opposed in half of the Pu–Pu pairs at 3.53 Å, none at 4.33 Å, all at 4.41 Å and all at 6.78 Å", "energy_meV_per_magnetic_atom": -67}, {"order": "spins opposed in half of the Pu–Pu pairs at 3.53 Å, none at 4.33 Å, all at 4.41 Å and none at 6.78 Å", "energy_meV_per_magnetic_atom": -67}, {"order": "parallel spins", "energy_meV_per_magnetic_atom": 0}]}, "structure": {"cell": {"a": 14.283, "b": 4.393, "c": 7.375, "beta": 114.12}, "sites": [["Cs", "4i", 0.4053, 0, 0.6124], ["Pu", "4i", 0.1507, 0, 0.9921], ["O", "2a", 0, 0, 0], ["O", "4i", 0.0927, 0, 0.7229], ["O", "4i", 0.2058, 0, 0.261], ["O", "4i", 0.3122, 0, 0.003]], "relaxed_in": "r²SCAN", "starting_structure": "a guess, made by putting other elements into another crystal's structure, and relaxing or resizing it with learned potentials"}, "ground_state": {"method": "r²SCAN", "program": "dft", "energy_above_hull_meV_per_atom": 0}, "notes_on_the_results": {"notes": ["By their coarse meshes of k-points, the list's energies can be several meV off.", "The magnetic order is undecided, since an order that lay near or below parallel spins in rougher runs has no final run on this structure. The values are for the lowest that has one. The pairs that O bridges at over 140° are Pu–O–Pu at 4.35 Å (180°) and 4.39 Å (154°).", "This is the lowest state found from 13 collinear starts. The list's distances and energies, per Pu, are from rougher runs with fewer k-points, on the structure to which parallel spins first relaxed. With the two compared states relaxed and with the full k-points, the best other state lies 12.8 meV per Pu higher. The gap depends on the magnetic order: on the k-points of the final runs in r²SCAN, an order with opposed spins at +12.8 meV per Pu has a gap about 0.3 eV wider than the given order's. The list leaves out further states, from −29 up. In the list, the state at 0 is a metal.", "Parallel spins gain 92 meV per Pu by a distortion that changes the crystal's symmetry, to which an opposed order led. Much of that gain may come from another filling of the f orbitals, and not from the atoms' moves.", "A distortion to a lower symmetry strains the crystal by up to 0.4% and shifts atoms by up to 0.03 Å, which is averaged out in the structure that is given.", "Another order, which lay 29 meV per Pu below parallel spins in the rougher runs, has no final run on this state's structure. So their lead may be smaller.", "The list is from before parallel spins gained 92 meV per Pu, so its differences hold much of that gain, and aren't couplings of the spins.", "Its bands and formation energy have no values with spin–orbit coupling, since the further runs for that didn't find the crystal's gap again, even without the coupling.", "The sizes of their spin moments in μB with the coupling, and in brackets without it, are: Pu 1.63 (1.74), net 3.81 (4.00) per formula unit."]}}